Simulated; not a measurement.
{"series": "Exchange of hydroxide, oxide or water for HF, to give Mo(V) with 2 × fluoride, at a net charge of q", "what_changes": "the net charge q, by protons", "about": "These values are gathered from the members' own records, and the series may have further members that aren't given here. A pair of members is compared in the methods that have both. The methods disagree on it if two put it in opposite orders, each by more than any stated margin, and it's otherwise too close to tell if one is within that margin. Signs are counted likewise. A percentage is null where the mean size is within the margin. Agreement between methods doesn't show that they're right.", "quantities": [{"quantity": "log₁₀ K of exchange, with 12 outer waters", "methods_and_checks": ["Single points in def2-TZVPD and SMD water, with any CCSD(T) in a local approximation (DLPNO) and near its basis limit, on B3LYP-D4's structures and vibrations of the lowest forms that a learned potential proposed, at 25 °C. Any CCSD(T) has ωB97M-V's outer waters. All methods share their arrangements, which scatter by about 6 kJ/mol a solute, so small differences between members may be chance. We found too few measured constants of this sort to check it. As a rough guide, this is the check of our binding constants. Against 553 binding constants that were measured, or follow from measured constants, ωB97M-V's values with 12 outer waters were 2.5 powers of ten off on average (50% of their mean size), with a mean error of +1.8."], "members": [{"member": "q = 0", "note": "[MoOF(OH)₂(H₂O)₂] + HF ⇌ [MoOF₂(OH)(H₂O)₂] + H₂O. Its record lists a doubt.", "ωB97M-V": 3.3, "PBE0-D3(BJ)": 2.4, "r²SCAN-D4": 2.0}, {"member": "q = −1", "note": "[MoOF(OH)₃(H₂O)]⁻ + HF ⇌ [MoOF₂(OH)₂]⁻ + 2 H₂O.", "ωB97M-V": 3.3, "PBE0-D3(BJ)": 4.7, "r²SCAN-D4": 2.3}], "agreement": {"margin": 0.5, "all methods": {"on_each_member's_sign": {"agree": 2, "disagree": 0}, "on_each_pair's_order": {"agree": 0, "disagree": 0, "too_close_to_tell": 1}}, "PBE0-D3(BJ) against ωB97M-V": {"on_each_member's_sign": {"agree": 2, "disagree": 0}, "on_each_pair's_order": {"agree": 0, "disagree": 0, "too_close_to_tell": 1}, "mean_difference": 0.25, "mean_absolute_difference_as_percent_of_the_mean_size": 34.8, "mean_absolute_difference_in_changes_between_members_as_percent_of_their_mean_size": null}, "r²SCAN-D4 against ωB97M-V": {"on_each_member's_sign": {"agree": 2, "disagree": 0}, "on_each_pair's_order": {"agree": 0, "disagree": 0, "too_close_to_tell": 1}, "mean_difference": -1.15, "mean_absolute_difference_as_percent_of_the_mean_size": 34.8, "mean_absolute_difference_in_changes_between_members_as_percent_of_their_mean_size": null}}}, {"quantity": "log₁₀ K of exchange, with no outer waters", "methods_and_checks": ["Single points in def2-TZVPD and SMD water, with any CCSD(T) in a local approximation (DLPNO) and near its basis limit, on B3LYP-D4's structures and vibrations of the lowest forms that a learned potential proposed, at 25 °C. Each species' form was chosen by ωB97M-V, allowing for outer waters, and so needn't be its lowest without them, or in another method. We found too few measured constants of this sort to check it. As a rough guide, this is the check of our binding constants. Against 553 binding constants that were measured, or follow from measured constants, ωB97M-V's values with no outer waters were 9.3 powers of ten off on average (185% of their mean size), with a mean error of +9.3."], "members": [{"member": "q = 0", "note": "[MoOF(OH)₂(H₂O)₂] + HF ⇌ [MoOF₂(OH)(H₂O)₂] + H₂O. Its record lists a doubt.", "ωB97M-V": 5.7, "PBE0-D3(BJ)": 5.1, "r²SCAN-D4": 5.6, "LC-ωPBE-D3(BJ)": 6.1}, {"member": "q = −1", "note": "[MoOF(OH)₃(H₂O)]⁻ + HF ⇌ [MoOF₂(OH)₂]⁻ + 2 H₂O.", "ωB97M-V": 9.9, "PBE0-D3(BJ)": 10.4, "r²SCAN-D4": 10.0, "LC-ωPBE-D3(BJ)": 10.9}], "agreement": {"margin": 0.5, "all methods": {"on_each_member's_sign": {"agree": 2, "disagree": 0}, "on_each_pair's_order": {"agree": 1, "disagree": 0}}, "PBE0-D3(BJ) against ωB97M-V": {"on_each_member's_sign": {"agree": 2, "disagree": 0}, "on_each_pair's_order": {"agree": 1, "disagree": 0}, "mean_difference": -0.05, "mean_absolute_difference_as_percent_of_the_mean_size": 7.1, "mean_absolute_difference_in_changes_between_members_as_percent_of_their_mean_size": 26.2}, "r²SCAN-D4 against ωB97M-V": {"on_each_member's_sign": {"agree": 2, "disagree": 0}, "on_each_pair's_order": {"agree": 1, "disagree": 0}, "mean_difference": 0.0, "mean_absolute_difference_as_percent_of_the_mean_size": 1.3, "mean_absolute_difference_in_changes_between_members_as_percent_of_their_mean_size": 4.8}, "LC-ωPBE-D3(BJ) against ωB97M-V": {"on_each_member's_sign": {"agree": 2, "disagree": 0}, "on_each_pair's_order": {"agree": 1, "disagree": 0}, "mean_difference": 0.7, "mean_absolute_difference_as_percent_of_the_mean_size": 9.0, "mean_absolute_difference_in_changes_between_members_as_percent_of_their_mean_size": 14.3}}}, {"quantity": "the product's shortest bond from the centre to that ligand, in Å", "methods_and_checks": ["B3LYP-D4 in C-PCM water, with no outer waters. Each species' form was chosen by ωB97M-V, allowing for outer waters, and so needn't be its lowest without them, or in another method."], "members": [{"member": "q = 0", "note": "In [MoOF₂(OH)(H₂O)₂].", "B3LYP-D4": 1.927}, {"member": "q = −1", "note": "In [MoOF₂(OH)₂]⁻.", "B3LYP-D4": 1.958}]}]}